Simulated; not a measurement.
{"film": "amorphous InGaZnO₄", "defect": "one N in place of an O", "series": "N atoms in place of O in amorphous InGaZnO₄, from site to site", "method": "Plane-wave PAW DFT in our DFT code, at the one k-point (¼, ¼, ¼) and at the film's own fixed lattice. r²SCAN found the structures, with the middle of a smooth cutoff at 330 eV in the searches and then at 540 eV. HSE06, DD-PBE0 and HISS are single points at those structures, at 510 eV. DD-PBE0 has 1/ε∞ = 0.276 of exact exchange, by the film's calculated ε∞, and HISS is a double range-separated hybrid. An even number of electrons was relaxed without spin, and then tested for a lower magnetic state in r²SCAN, but not in the hybrids. \"HSE06, relaxed\" is no single point, but has each structure converged again in HSE06. At each charge DFT relaxed starting structures about the site. Where a first round of those gave a form of the wanted sort, with an even number of electrons, a learned potential proposed more. The lowest form of that sort was taken, which needn't be the lowest in the cell. Where hops were searched, it then settled, step by step, into any lower minimum that it reaches with its charge kept, either over less than 0.2 eV or, if that minimum is no hop away, by a way no higher than its lowest hop. The film wasn't annealed about it. At −1 it's the ion N³⁻ at the chosen O's site, or within 2.5 Å of it. At 0 that N has one hole, and at +1 it's bonded to a neighbouring O, wherever the two then lie. A lone N with two holes, or one that is bonded to several O, wasn't searched. A single hole counts as trapped if two atoms have at least 0.45 of its spin in r²SCAN, by Hirshfeld's moments. r²SCAN tends to spread a hole, and to distort the film too little about it. It may find none where a hybrid would, and the hybrids' single points may bind one too weakly. That, or a missed form, would make the correlation energy U too low. A formation energy has the Fermi level at the same method's conduction edge, counts N from ½N₂ and O from ½O₂ at rest, and has Kumagai and Oba's correction for a charge's images. A level (q/q′) is the Fermi level at which those charges' lowest forms tie. Unless they say otherwise, levels are counted from the same method's conduction edge in the perfect cell, with its atoms at rest, so a positive one is in the band. The valence edge is that cell's highest filled level, and a level under it means that the holes would rather be in the band. Two charges' forms may lie at different places, and what is calculated from both then includes the energy of that move. The edges are from a 2×2×2 mesh through Γ. Electrons that spread over more than a quarter of the atoms are the band's, and give no value. Atoms' charges and spins, lengths and harmonic wavenumbers are r²SCAN's, the last with all but the defect's own atoms held. A free energy adds the ideal gases, those atoms' modes and an O₂'s spin states, less the chosen O's three modes for each O of the film that those atoms include or replace, and no other change in the film's vibrations or edges. To see whether the glass itself had relaxed, each of r²SCAN's forms was undone and relaxed, which can miss a gain. A form one hop away wasn't, and may include one. It's the end of a hop that was recorded, and others may end lower. In, Ga and Zn count as bonded to O, F or N within 2.65, 2.35 and 2.5 Å, and to Cl within 0.35 more. Two anions are bonded within 2.1 Å, or 2.3 with Cl. A metal's count of O leaves out an added O₂. Its bond to O is broken or made if it passes that length by 0.15 Å on both sides. Coordinates are in Å from the middle of the defect's anions, or from the O that has most of a lone hole, as are a form's distances to the chosen site and to other forms. The film's change leaves out any atom that is added or taken out, with its bonds.", "film's_making": "The film is modelled by 8 cubic, periodic and stoichiometric cells of 168 atoms, with no surface and no hydrogen of their own. A learned potential cooled each from a melt, at 10 K/ps from 1,900 to 700 K, at no pressure. r²SCAN relaxed the cells to zero pressure, though a cube keeps a shear stress of about 1 GPa, and aged them: it put a vacancy (neutral, and +2) or a proton at each O, or a hydride beside each metal atom, relaxed, undid that and relaxed again, and kept any form that was over 0.04 eV lower with no O–O or metal–metal bond. A wider search can still find lower ones. A sputtered or ALD film isn't made so, and its structure may differ.", "known_errors": "At 30 sites of ten such defects in three compositions, r²SCAN's search was repeated with up to twice the starts and other random shakes. Of their 55 forms, 51 kept their energy within 0.05 eV. The other four differed by 0.3 to 0.5 eV (20 to 35% of r²SCAN's mean gap), two each way, so a search can miss a lower form. In cells four times as large, relaxed again in r²SCAN at the lower cutoff and with no new search, 55 formation energies moved by 0.13 eV, and 39 levels by 0.12 (root mean squares; both about 9% of that gap). Those of charged added O, of two holes and of two trapped electrons moved by up to 0.5. At the same structures, 16 r²SCAN levels differed in VASP by 0.04 eV, and 47 formation energies by 0.08 (root mean squares; 3 and 6% of that gap). From each method's conduction edge, 27 two-electron levels of added O, and of N, F or Cl in an O's place, lay on average 0.60 eV higher in r²SCAN than in the RPA with G₀W₀'s edge, and 0.42 higher in HSE06 (20 and 14% of G₀W₀'s gap). DD-PBE0's and HISS's differed from the RPA's by 2 and 4% of it (root mean squares).", "lab_check": "No energy or level of this defect in an amorphous film was compared with a measurement, so those and their trends with composition are unchecked. In crystals, the enthalpies of making Zn₃N₂, GaN and InN from their metals' oxides and N₂, with O₂ given off, were compared with measured ones, at 298 K and with r²SCAN's harmonic modes. HSE06's were 8% too low (0.39 eV for each N; a root mean square), which misses our bar of 0.2 eV, DD-PBE0's 8%, r²SCAN's 6% and HISS's 3%. HSE06's changes between metals were off by 22% of the measured changes, within our bar of 50%. In crystalline ZnO, the (0/−1) level's depth under the conduction edge was compared with a measured optical threshold. HSE06's was 45% too shallow (0.95 eV), which misses our bar of 0.3 eV, r²SCAN's 72%, DD-PBE0's 30% and HISS's 27%, though a threshold can overstate a level's depth. There HSE06 puts most of the neutral form's hole on N, as is observed. The level's change between oxides is unchecked. HSE06's gap of amorphous InGaZnO₄ is 21% under measured ones, and DD-PBE0's and HISS's are 8 to 9% over.", "cell": {"atoms": "In24 Ga24 Zn24 O96", "side_Å": 12.75, "film's_density_g/cm³": 5.84}, "site": "cell 6, site 166 (InGaZn2), an O that was chosen at random, apart from its cell's others", "that_O_in_the_perfect_film": {"its_metals_(and_how_many_O_each_has)": "Ga at 1.89 Å (5 O), Zn at 2.07 Å (4 O), In at 2.13 Å (6 O), Zn at 2.15 Å (5 O)", "Bader_charge_e": -1.31, "electron's_potential_energy_over_the_mean_at_O_eV": 0.09, "atoms_within_3.5_Å_of_it_xyz": "O 0.00 0.00 0.00; Ga 0.67 1.26 1.24; Zn -1.39 0.20 -1.52; In 1.83 -0.99 -0.46; Zn -1.83 -0.42 1.04; O 2.45 0.95 0.39; O -0.93 0.96 2.32; O -1.70 -2.33 0.31; O -0.81 2.03 -2.01; O -2.99 0.23 -0.43; O 1.71 -0.43 -2.66; O -1.05 -1.29 -2.76; Zn -0.87 -2.85 -1.31; O 0.26 3.09 1.10; Zn 1.00 1.43 -2.80; O 1.13 -2.98 -1.19; O 2.35 -2.16 1.30"}, "cell's_gap_eV": {"r²SCAN": 1.39, "HSE06": 2.47, "DD-PBE0": 3.43, "HISS": 3.43, "HSE06, relaxed": 2.52}, "calculated_static_permittivity_in_the_correction": 13.1, "charges": [{"charge": "+1", "starting_structures": "33", "it_is": "N bonded to an O", "bonds": ["O–N at 1.527 Å"], "its_anions": [{"atom": "O", "its_metals_(and_how_many_O_each_has)": "Zn at 1.93 Å (4 O), Zn at 2.14 Å (5 O), In at 2.53 Å (5 O)", "Bader_charge_e": -0.87}, {"atom": "N", "its_metals_(and_how_many_O_each_has)": "Ga at 1.89 Å (3 O), In at 2.11 Å (5 O), Zn at 2.19 Å (4 O)", "Bader_charge_e": -0.89}], "from_the_chosen_site_Å": 2.26, "film's_change": {"furthest_move": "Zn by 0.60 Å", "move_over_0.5_Å": "2 Zn and 1 O", "bonds_broken": "1 Ga–O"}, "atoms_within_3.5_Å_xyz": "O 0.73 0.05 0.21; N -0.73 -0.05 -0.21; Ga -1.68 0.60 1.29; In -0.35 -2.09 -0.58; Zn 1.67 1.41 -0.78; Zn -1.07 0.50 -2.30; Zn 1.40 0.94 2.04; O -0.49 0.90 2.75; O 0.71 1.44 -2.51; O 1.43 2.58 0.91; O 1.58 -2.34 -1.29; O -0.33 -1.36 -2.79; O 0.25 -3.07 1.24; Zn -0.34 3.28 0.60; O -2.06 2.42 1.11; O 2.26 -1.00 2.38", "its_own_atoms'_wavenumbers_cm⁻¹": [778, 691, 473, 422, 322, 239], "highest_filled_Kohn–Sham_level,_where_it's_over_the_valence_edge_and_lies_at_the_defect,_from_the_conduction_edge_eV": {"r²SCAN": -1.13, "HSE06": -2.15, "DD-PBE0": -3.09, "HISS": -3.04, "HSE06, relaxed": -2.13}, "formation_energy_eV": {"r²SCAN": 5.21, "HSE06": 5.31, "DD-PBE0": 5.74, "HISS": 5.92, "HSE06, relaxed": 5.31}, "of_which_the_images'_correction_in_r²SCAN_eV": 0.04, "to_add_for_a_free_energy_eV": {"against": "1 bar of N₂ and 0.2 bar of O₂"}}, {"charge": "0", "starting_structures": "7, of which 1 shared their charge with a band, or had no bond to hold it", "its_anions": [{"atom": "N", "its_metals_(and_how_many_O_each_has)": "Ga at 1.93 Å (4 O), Zn at 2.02 Å (3 O), In at 2.13 Å (5 O), Zn at 2.29 Å (4 O)", "Bader_charge_e": -1.19, "spin": 0.69}], "atoms_with_at_least_0.1_of_the_hole's_spin": [{"atom": "N", "its_metals_(and_how_many_O_each_has)": "Ga at 1.93 Å (4 O), Zn at 2.02 Å (3 O), In at 2.13 Å (5 O), Zn at 2.29 Å (4 O)", "Bader_charge_e": -1.19, "spin": 0.69, "is_the_defect's_own_atom": true}], "from_the_chosen_site_Å": 0.08, "film's_change": {"furthest_move": "O by 0.22 Å"}, "atoms_within_3.5_Å_xyz": "N 0.00 0.00 0.00; Ga 0.64 1.23 1.34; Zn -1.41 0.16 -1.43; In 1.82 -1.05 -0.38; Zn -1.96 -0.36 1.13; O 2.46 0.94 0.46; O -1.55 -2.23 0.42; O -0.99 0.93 2.39; O -0.84 2.01 -1.95; O -3.07 0.22 -0.40; O 1.70 -0.48 -2.63; O -1.09 -1.31 -2.72; Zn 0.98 1.39 -2.74; Zn -0.87 -2.86 -1.25; O 0.25 3.07 1.20; O 1.13 -3.06 -1.14", "formation_energy_eV": {"r²SCAN": 4.55, "HSE06": 4.66, "DD-PBE0": 4.68, "HISS": 4.78, "HSE06, relaxed": 4.65}}, {"charge": "−1", "starting_structures": "25", "it_is": "a nitride ion", "its_anions": [{"atom": "N", "its_metals_(and_how_many_O_each_has)": "Ga at 1.87 Å (4 O), Zn at 2.00 Å (3 O), Zn at 2.01 Å (4 O), In at 2.10 Å (5 O)", "Bader_charge_e": -1.57}], "from_the_chosen_site_Å": 0.08, "film's_change": {"furthest_move": "O by 0.30 Å"}, "atoms_within_3.5_Å_xyz": "N 0.00 0.00 0.00; Ga 0.68 1.29 1.18; Zn -1.29 0.26 -1.51; Zn -1.74 -0.39 0.93; In 1.82 -0.93 -0.50; O -0.88 1.13 2.39; O 2.60 1.01 0.33; O -3.00 0.30 -0.51; O -1.94 -2.37 0.13; O -0.79 2.11 -2.11; Zn -0.86 -2.80 -1.37; O -1.07 -1.22 -2.85; O 1.74 -0.40 -2.78; O 0.32 3.15 1.05; Zn 1.02 1.47 -2.86; O 1.12 -2.99 -1.26; O 2.40 -2.14 1.24", "its_own_atoms'_wavenumbers_cm⁻¹": [673, 624, 380], "highest_filled_Kohn–Sham_level,_where_it's_over_the_valence_edge_and_lies_at_the_defect,_from_the_conduction_edge_eV": {"r²SCAN": -0.56, "HSE06": -1.47, "DD-PBE0": -2.39, "HISS": -2.26, "HSE06, relaxed": -1.51}, "formation_energy_eV": {"r²SCAN": 4.23, "HSE06": 4.04, "DD-PBE0": 3.67, "HISS": 3.85, "HSE06, relaxed": 4.0}, "of_which_the_images'_correction_in_r²SCAN_eV": 0.11, "to_add_for_a_free_energy_eV": {"against": "1 bar of N₂ and 0.2 bar of O₂", "100 °C": -0.05}}], "between_the_charges'_forms_in_r²SCAN_Å": {"+1 and 0": 2.2, "+1 and −1": 2.3, "0 and −1": 0.2}, "levels_from_the_conduction_edge_eV": {"(+1/−1)": {"r²SCAN": -0.49, "HSE06": -0.63, "DD-PBE0": -1.04, "HISS": -1.03, "HSE06, relaxed": -0.65}, "(+1/0)": {"r²SCAN": -0.66, "HSE06": -0.65, "DD-PBE0": -1.07, "HISS": -1.13, "HSE06, relaxed": -0.66}, "(0/−1)": {"r²SCAN": -0.31, "HSE06": -0.62, "DD-PBE0": -1.01, "HISS": -0.93, "HSE06, relaxed": -0.64}}, "those_levels_over_the_valence_edge_eV": {"(+1/−1)": {"r²SCAN": 0.9, "HSE06": 1.84, "DD-PBE0": 2.39, "HISS": 2.4, "HSE06, relaxed": 1.87}, "(+1/0)": {"r²SCAN": 0.72, "HSE06": 1.83, "DD-PBE0": 2.36, "HISS": 2.3, "HSE06, relaxed": 1.86}, "(0/−1)": {"r²SCAN": 1.07, "HSE06": 1.86, "DD-PBE0": 2.42, "HISS": 2.5, "HSE06, relaxed": 1.88}}, "correlation_energy_U,_the_second_electron's_level_less_the_first's_eV": {"r²SCAN": 0.35, "HSE06": 0.03, "DD-PBE0": 0.06, "HISS": 0.2, "HSE06, relaxed": 0.01}, "stablest_of_these_charges_at_the_conduction_edge,_before_any_hop": {"r²SCAN": "−1", "HSE06": "−1", "DD-PBE0": "−1", "HISS": "−1", "HSE06, relaxed": "−1"}, "those_methods_agree_on_it": true, "formation_energy_of_this_site's_bare_vacancy,_before_any_settling_elsewhere,_by_charge_eV": {"+2": {"r²SCAN": 2.74, "HSE06": 2.92, "DD-PBE0": 3.77, "HISS": 3.93}, "0": {"r²SCAN": 3.59, "HSE06": 3.35, "DD-PBE0": 3.38, "HISS": 3.54, "HSE06, relaxed": 3.33}}, "energy_of_filling_it_from_½N₂,_with_electrons_at_the_conduction_edge_eV": {"from charge 0 to −1": {"r²SCAN": 0.65, "HSE06": 0.69, "DD-PBE0": 0.29, "HISS": 0.32, "HSE06, relaxed": 0.68}, "from charge +2 to −1": {"r²SCAN": 1.49, "HSE06": 1.12, "DD-PBE0": -0.1, "HISS": -0.08}}, "note_on_the_runs": "A run of rough relaxations has up to four, with the time of all and the steps of the longest.", "run_times": ["rough r²SCAN relaxations of a search, in our DFT code, 33 runs (168 atoms): 53 to 1,026 s each on 4 vCPUs (AMD EPYC, Intel Xeon).", "relaxations with a learned potential, and not DFT, 2 runs (168 atoms): 8 s each on one shared H100.", "r²SCAN relaxation and single point, in our DFT code, 3 runs (168 atoms): 141 to 888 s each on 8 vCPUs (AMD EPYC, Intel Xeon).", "single points in HSE06, DD-PBE0, HISS, with the search for lower states, in our DFT code, 3 runs (168 atoms): 51 to 95 s each on one H100.", "HSE06 relaxation and single point, in our DFT code, 3 runs (168 atoms): 28 to 47 s each on one H100.", "r²SCAN force constants by finite differences, in our DFT code, 3 runs (168 atoms): 204 to 306 s each on 8 vCPUs (AMD EPYC, Intel Xeon).", "the molecule N₂ in each method, with its modes, in our DFT code (2 atoms): 578 s on 8 vCPUs (Intel Xeon).", "the molecule O₂ in each method, in our DFT code (2 atoms): 231 s on 8 vCPUs (AMD EPYC).", "r²SCAN relaxation and single point, in our DFT code (168 atoms): 17 s on one H100.", "single points in HSE06, DD-PBE0, HISS, with the search for lower states, in our DFT code (168 atoms): 39 s on one H200.", "HSE06 relaxation and single point, in our DFT code (168 atoms): 20 s on one H200.", "single points in r²SCAN, HSE06, DD-PBE0, HISS, with the search for lower states, in our DFT code (168 atoms): 146 s on one H100.", "single points in HSE06, with the search for lower states, in our DFT code (168 atoms): 40 s on one H100."]}